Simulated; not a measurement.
{"formula": "Ga2Al2Sn", "space_group": "I4/mmm", "property": "Bader charges", "method": {"name": "r²SCAN, with Bader's analysis of the density", "program": "our DFT code", "known_error": "In our tests on over 100 crystals, our DFT code's and VASP's mean charges of an element differed by 0.01 e in the median, and by about 0.3 e at most, in perchlorates, where our DFT code's match a calculation with all the electrons."}, "notes": ["A Bader charge is not an oxidation state: in a salt it's usually smaller, and in an alloy it also counts how the atoms share the space.", "Our own script averages the atoms' charges, and gives any maximum of the density on a bond between two like atoms of a non-metal or metalloid to those atoms.", "Electrons between the atoms, as in an electride, count as an atom's unless the density has a maximum there.", "The values leave out spin–orbit coupling.", "The remaining notes are on the crystal's structure and ground state.", "r²SCAN puts grey tin, the reference for Sn, about 0.1 eV per atom too far below white tin, the metal (against the real difference in Mehl et al., arXiv:2010.07168). So a metal's formation energy can be about 0.1 eV too high for each Sn atom, as our fit to measured intermetallics also finds, with a wide scatter. That changes its energy above the hull only where elemental Sn is a competing phase."], "values": {"mean_charges_e": {"Ga": -1.27, "Al": 1.13, "Sn": 0.27}, "mean_basin_volumes_Å3": {"Ga": 24.3, "Al": 12.3, "Sn": 26.1}}, "structure": {"cell": {"a": 4.245, "c": 11.026}, "sites": [["Ga", "4e", 0, 0, 0.3893], ["Al", "4d", 0, 0.5, 0.25], ["Sn", "2a", 0, 0, 0]], "relaxed_in": "r²SCAN", "starting_structure": "a calculated one from the Alexandria database"}, "ground_state": {"method": "r²SCAN", "program": "our DFT code", "energy_above_hull_meV_per_atom": 131, "magnetic_order": "none"}, "run_times": {"this_property": ["Our DFT code, r²SCAN single point with Bader charges (5 atoms, 864 k-points): 16 s on 4 vCPUs (Intel Xeon)."]}}